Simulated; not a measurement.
{"formula": "CsAg3Ca4F12", "space_group": "Im-3", "property": "refractive index and optical absorption", "method": {"name": "r²SCAN by independent particles, moved to HSE06's gap, without excitons, local fields, phonons or spin–orbit coupling", "program": "dft", "known_error": "In our tests on 54 crystals with direct gaps over 1.2 eV, it missed the refractive index measured below the gap by 3% on average, while Abbe numbers were about a quarter too high, and absorption near the edge was often only half the measured."}, "notes": ["The onsets rest on HSE06's gap, which is too narrow in such halides, and leave out excitons, which lower a real edge and so take back part of that error. In our tests on five, that gap lay from 1.5 eV under the measured edge of absorption to 0.3 above it.", "The remaining notes are on the crystal's structure and ground state.", "r²SCAN puts Cu's and Ag's filled d levels too high, so such a compound's gap is typically 1 to 2 eV too narrow, and can close."], "caution": "Some of these results are doubtful; see the notes after them.", "values": {"refractive_index_at_long_wavelengths": 1.54, "electronic_permittivity": 2.37, "refractive_index_at_589_nm": 1.55, "abbe_number": 68, "onset_of_direct_absorption_at_1_per_μm_eV": 5.49, "onset_above_band_gap_eV": 1.01, "onset_of_direct_absorption_at_10_per_μm_eV": 7.68, "direct_absorption_at_589_nm_per_μm": 0, "efficiency_of_an_ideal_solar_cell_0.5_μm_thick_by_direct_absorption_percent": 0.0}, "structure": {"cell": {"a": 8.625}, "sites": [["Cs", "2a", 0, 0, 0], ["Ag", "6b", 0, 0.5, 0.5], ["Ca", "8c", 0.25, 0.25, 0.25], ["F", "24g", 0, 0.1919, 0.3001]], "relaxed_in": "r²SCAN", "starting_structure": "a calculated one from the Alexandria database"}, "ground_state": {"method": "r²SCAN", "program": "dft", "energy_above_hull_meV_per_atom": 66, "magnetic_order": "none"}, "notes_on_the_results": {"notes": ["Every transition is moved up by 1.52 eV, which makes the least direct gap 4.53 eV, as in HSE06. The band gap in HSE06 is 4.48 eV, and without phonons nothing is absorbed between the two.", "The transition across r²SCAN's least direct gap, at Γ, is forbidden or nearly so: its Kane energy 2|p|²/m is under 0.01 eV. The first transition at that point whose mean Kane energy is 1 eV or more lies 2.62 eV higher.", "Direct absorption that is under 1 per μm, but can still matter in a thick piece, begins at the least direct gap of 4.53 eV.", "Up to 12 eV, the mean ε₂, smoothed by 0.1 eV, has a peak of 2.6 at 9.5 eV.", "Spin–orbit coupling, which is left out, narrows the band gap by 0.06 eV, and may move the onsets by as much."]}, "run_times": {"this_property": ["HSE06 single point with band energies (20 atoms, 3×3×3 k-mesh, bands at 3 k-points): 33 s on 16 vCPUs (Intel Xeon).", "r²SCAN single point with independent-particle optics (20 atoms, 4×4×4 k-mesh, 181 bands, k·p interpolation between the k-points): 69 s on 4 vCPUs (Intel Xeon).", "r²SCAN single point with independent-particle optics (20 atoms, 4×4×4 k-mesh, 1 k-point for the optics, 54 empty bands): 25 s on 4 vCPUs (Intel Xeon).", "Together these used 15 vCPU-minutes."]}}